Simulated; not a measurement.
{"material": "amorphous SiO₂/largely crystalline HfO₂ with an oxide layer of 50% Pm and 50% Zr, at 3.6×10¹⁴ cations/cm²", "family": "thinner and thicker dipole layers between amorphous silica and largely crystalline hafnia", "design": {"dopant": "Pm", "codopant": "Zr", "share": 50, "cations": 4}, "added_cations_1e14_per_cm2": {"Pm": 1.81, "Zr": 1.81}, "method": "Learned potentials made this structure. NEP89 quenched the two films, and PET-MAD relaxed them, and then, with every mass set to 25 u, melted the middle of the stack at 5000 K, held it at 3200 K for 4.5 ps, cooled it to 1400 K in 9 ps and then to 100 K, and relaxed it. r²SCAN in our DFT code at 500 eV (PAW, Γ point, dipole correction) then relaxed it for up to 12 steps, towards 0.12 eV/Å. Atoms tagged 0 stayed where the potentials put them, and those tagged 2 moved as one body. The undoped stacks' and crystalline oxides' values were calculated beforehand in our DFT code, with the same PAW files. A threshold shift is the vacuum step of a blank, which is the same stack with a layer of HfO₂, less this stack's. The learned potential is poor for open 4f shells, so it melted La in place of Pm, and only the DFT relaxation tells the two apart. There Pm is trivalent, with its 4f electrons held in the core, so their levels are left out of the gap. The blank's layer has as many cations as this one. What HSE06 adds to the blank is taken from a blank with eight. No cell was tested for whether bonds still join the silica to the hafnia.", "check_against_measurements": "At this dose the method failed its check. With La, Al and Y, mean shifts from the blank were 0.165 V off, where predicting no shift gives 0.166, though the three came out in the measured order. From the stack with no layer, which wasn't the check's zero, they were 0.05 V off. The measured values were interpolated or scaled from other doses, and the other elements and quantities are unchecked at this one. No measured shift was compared for Pm. No measured shift was compared for Zr.", "limits": "There is no silicon channel, gate metal or fixed charge, and the layer was put at the interface by hand. The potentials have no explicit long-range electrostatics. PET-MAD's energies favour large dipoles more than r²SCAN's do, so it probably exaggerates differences between layers. The slab's free faces can set its gap. The melt's height is fixed by an assumed volume for each oxide, which the added thickness mostly repeats.", "note": "This is one small glass. Its step scatters from glass to glass by 0.6 to 1.2 V, depending on the layer, so only the mean of many is a prediction. A state's shares are as our DFT code divides it among the atoms, and another division would give other shares.", "caution": "Some of these results are doubtful; see the notes after them.", "zero_of_the_shifts": "The blank only adds HfO₂ to HfO₂, which should shift nothing, yet its vacuum step lies 0.21 ± 0.05 V from that of the stack with no layer, for an unknown cause. So the zero of these shifts is unsure by about that much, and those from the blank were mostly more negative than the measured ones.", "threshold_shift_of_all_cells_V": {"mean": -0.258, "standard_error": 0.069, "cells": 127, "mean_from_the_stack_with_no_layer": -0.045}, "r2SCAN": {"vacuum_step_hafnia_less_silica_eV": -1.4, "slab_gap_eV": 4.388, "highest_filled_state_shares": {"O": 0.95, "Si": 0.03, "Hf": 0.0, "Zr": 0.0, "Pm": 0.01}, "lowest_empty_state_shares": {"O": 0.4, "Si": 0.0, "Hf": 0.59, "Zr": 0.01, "Pm": 0.01}, "threshold_shift_V": -0.268, "largest_force_left_eV_per_angstrom": 0.084, "dopants": {"Pm": {"effective_coordination_number": 5.35, "oxygen_bond_angstrom": 2.405, "share_of_its_oxygens_on_Si": 0.46, "share_of_its_oxygens_on_Hf": 0.62}, "Zr": {"effective_coordination_number": 4.69, "oxygen_bond_angstrom": 2.043, "share_of_its_oxygens_on_Si": 0.11, "share_of_its_oxygens_on_Hf": 0.78}}, "Si_O_Si_bridges": 45, "oxygens_on_one_Si": 6, "O_O_bonds": 0}, "structure_from_the_learned_potentials": {"cell_angstrom": [10.5, 10.5, 28.0], "elements": "O O O Si O O Si O O Si Si Si O O Si Si O Si O Si O Si Si Si O O Si O Si O O O Si Si O O Si O O Si O O Si O O O O O O O O O O Si O Si Si O O Si O O O O O O O O Si O O O O O O O Hf Hf Hf Hf Hf Hf O Hf O Hf O O O O Hf O Hf O O O Hf O O Hf O O O O O O Hf Hf O O O O Hf Hf O O O O O O O O O O Hf O O O O O Hf Hf Hf Hf O Hf O Hf O O O O O Hf O O Zr O O O Pm Zr O Pm O", "tags": "10010000100000111011110111110010001010000100001011110011000110000111010121122221211111121222112222112211111121212121211121222121221122221212122111111111111", "positions_angstrom": [[1.11, 7.724, 11.845], [1.394, 6.51, 7.469], [8.62, 4.161, 5.212], [0.874, 6.106, 11.942], [8.257, 10.079, 8.752], [5.277, 7.773, 5.684], [3.845, 8.242, 6.252], [9.301, 0.424, 6.65], [5.025, 8.287, 10.242], [4.896, 7.31, 8.962], [1.675, 0.043, 8.837], [8.517, 4.153, 8.34], [9.757, 8.275, 7.383], [2.667, 0.768, 7.8], [8.256, 9.428, 10.277], [6.897, 1.52, 11.146], [5.501, 1.829, 11.998], [6.628, 7.547, 6.538], [4.315, 5.913, 9.6], [2.578, 0.045, 11.895], [3.956, 2.183, 9.875], [6.144, 8.118, 14.339], [4.367, 3.67, 6.255], [4.681, 8.169, 11.825], [9.746, 8.493, 13.463], [1.507, 1.692, 17.565], [9.069, 6.452, 10.255], [9.128, 7.916, 17.089], [2.022, 5.938, 6.087], [6.277, 7.185, 8.104], [9.7, 9.601, 11.049], [3.202, 4.806, 6.12], [3.911, 0.792, 6.79], [8.727, 9.536, 7.301], [6.52, 2.292, 9.697], [3.847, 7.892, 7.856], [0.15, 8.979, 12.234], [3.892, 2.138, 5.832], [4.679, 3.568, 7.844], [0.535, 7.675, 8.19], [0.061, 2.708, 6.381], [6.375, 6.685, 15.149], [7.195, 4.681, 5.882], [7.486, 8.92, 6.47], [1.434, 8.998, 8.434], [0.747, 5.16, 5.37], [1.266, 9.563, 16.726], [3.81, 9.864, 6.009], [10.381, 6.972, 9.468], [8.082, 1.924, 12.115], [6.032, 8.004, 12.691], [3.01, 1.592, 12.294], [7.202, 4.192, 7.42], [10.064, 4.243, 6.032], [8.071, 7.769, 10.341], [3.531, 5.515, 10.97], [5.148, 2.332, 8.772], [7.341, 6.294, 5.821], [0.371, 0.977, 8.636], [4.116, 2.474, 11.452], [2.248, 0.029, 10.326], [2.702, 7.331, 5.497], [9.688, 4.899, 7.483], [8.979, 2.593, 8.456], [5.714, 4.137, 5.404], [1.272, 5.337, 13.326], [3.902, 6.702, 12.083], [8.334, 5.134, 9.63], [9.943, 1.676, 7.505], [1.924, 5.504, 10.824], [5.21, 1.019, 7.786], [3.758, 9.461, 12.204], [9.893, 1.049, 22.788], [9.774, 5.894, 11.632], [8.192, 4.916, 17.158], [1.144, 3.442, 20.772], [2.896, 4.859, 21.253], [1.144, 2.197, 22.36], [8.15, 7.441, 22.363], [8.169, 3.494, 18.704], [6.396, 4.86, 21.253], [8.115, 9.179, 18.376], [4.528, 8.255, 14.663], [10.034, 6.02, 17.482], [4.003, 4.09, 11.584], [6.531, 6.042, 17.064], [6.368, 4.889, 19.089], [8.155, 8.691, 20.781], [9.967, 2.554, 15.003], [1.146, 5.97, 20.973], [9.897, 10.106, 21.266], [1.147, 8.691, 20.78], [3.143, 9.115, 15.838], [2.838, 0.514, 15.056], [9.9, 8.738, 22.743], [2.895, 8.74, 22.736], [8.145, 2.194, 22.358], [2.894, 3.492, 22.728], [1.851, 7.848, 14.9], [6.076, 0.914, 17.205], [9.894, 3.49, 22.733], [4.645, 0.721, 20.969], [9.882, 4.784, 19.168], [2.057, 3.026, 15.068], [6.314, 10.064, 19.101], [6.044, 1.485, 15.274], [4.69, 3.754, 18.504], [0.969, 3.236, 18.616], [4.647, 5.974, 20.965], [9.649, 2.303, 18.528], [6.393, 3.491, 22.724], [3.511, 7.769, 17.355], [2.893, 10.108, 21.262], [10.444, 8.348, 15.329], [2.9, 6.297, 22.781], [10.199, 6.187, 15.459], [8.147, 0.718, 20.974], [6.488, 7.701, 18.139], [6.47, 2.418, 18.472], [0.766, 4.436, 16.968], [2.895, 1.051, 22.784], [9.903, 9.787, 19.128], [1.143, 0.719, 20.975], [4.643, 3.448, 20.77], [6.395, 10.109, 21.262], [4.327, 2.359, 17.076], [6.397, 6.298, 22.78], [10.084, 10.39, 15.158], [8.151, 3.442, 20.772], [8.148, 5.971, 20.969], [1.014, 1.199, 15.746], [4.673, 8.75, 18.621], [4.644, 2.197, 22.354], [4.648, 7.444, 22.36], [9.896, 6.296, 22.786], [9.897, 4.857, 21.258], [0.91, 7.086, 18.36], [1.147, 7.442, 22.364], [4.807, 5.112, 16.974], [6.398, 8.74, 22.733], [2.946, 9.765, 19.193], [4.646, 8.696, 20.777], [6.393, 1.051, 22.782], [1.178, 8.96, 18.65], [7.134, 9.273, 14.715], [4.519, 3.977, 14.299], [4.109, 2.275, 15.074], [7.092, 10.361, 10.95], [7.88, 0.106, 17.069], [4.68, 10.004, 17.026], [8.159, 0.791, 14.21], [0.457, 4.248, 14.928], [1.202, 10.172, 12.665], [3.669, 5.917, 14.76], [2.842, 4.237, 19.084]]}, "structure_after_r2SCAN": {"cell_angstrom": [10.5, 10.5, 28.0], "elements": "O O O Si O O Si O O Si Si Si O O Si Si O Si O Si O Si Si Si O O Si O Si O O O Si Si O O Si O O Si O O Si O O O O O O O O O O Si O Si Si O O Si O O O O O O O O Si O O O O O O O Hf Hf Hf Hf Hf Hf O Hf O Hf O O O O Hf O Hf O O O Hf O O Hf O O O O O O Hf Hf O O O O Hf Hf O O O O O O O O O O Hf O O O O O Hf Hf Hf Hf O Hf O Hf O O O O O Hf O O Zr O O O Pm Zr O Pm O", "tags": "10010000100000111011110111110010001010000100001011110011000110000111010121122221211111121222112222112211111121212121211121222121221122221212122111111111111", "positions_angstrom": [[0.982, 8.024, 11.872], [1.394, 6.51, 7.469], [8.62, 4.161, 5.212], [0.799, 6.426, 12.078], [8.257, 10.079, 8.752], [5.277, 7.773, 5.684], [3.845, 8.242, 6.252], [9.301, 0.424, 6.65], [5.08, 8.347, 10.209], [4.896, 7.31, 8.962], [1.675, 0.043, 8.837], [8.517, 4.153, 8.34], [9.757, 8.275, 7.383], [2.667, 0.768, 7.8], [8.238, 9.508, 10.285], [6.869, 1.584, 11.168], [5.463, 1.904, 11.997], [6.628, 7.547, 6.538], [4.239, 5.995, 9.69], [2.506, 0.258, 11.868], [3.953, 2.253, 9.871], [5.753, 8.969, 14.387], [4.367, 3.67, 6.255], [4.638, 8.393, 11.77], [9.589, 8.993, 13.478], [0.857, 2.55, 17.749], [9.069, 6.506, 10.272], [8.663, 8.947, 17.213], [2.022, 5.938, 6.087], [6.277, 7.185, 8.104], [9.692, 9.795, 10.963], [3.202, 4.806, 6.12], [3.911, 0.792, 6.79], [8.727, 9.536, 7.301], [6.516, 2.331, 9.697], [3.847, 7.892, 7.856], [0.054, 9.313, 12.25], [3.892, 2.138, 5.832], [4.679, 3.568, 7.844], [0.535, 7.675, 8.19], [0.061, 2.708, 6.381], [5.828, 7.631, 15.365], [7.195, 4.681, 5.882], [7.486, 8.92, 6.47], [1.434, 8.998, 8.434], [0.747, 5.16, 5.37], [0.836, 10.481, 16.763], [3.81, 9.864, 6.009], [10.4, 6.976, 9.481], [7.981, 2.081, 12.18], [5.847, 8.46, 12.826], [2.946, 1.79, 12.252], [7.202, 4.192, 7.42], [10.064, 4.243, 6.032], [8.093, 7.841, 10.37], [3.52, 5.664, 11.129], [5.148, 2.332, 8.772], [7.341, 6.294, 5.821], [0.371, 0.977, 8.636], [4.109, 2.593, 11.436], [2.173, 0.154, 10.318], [2.702, 7.331, 5.497], [9.688, 4.899, 7.483], [8.979, 2.593, 8.456], [5.714, 4.137, 5.404], [1.075, 6.013, 13.623], [3.906, 6.935, 12.134], [8.369, 5.16, 9.637], [9.943, 1.676, 7.505], [1.898, 5.668, 11.123], [5.21, 1.019, 7.786], [3.668, 9.651, 12.055], [9.279, 2.145, 22.886], [9.74, 6.052, 11.705], [7.608, 6.024, 17.302], [0.53, 4.538, 20.87], [2.282, 5.955, 21.351], [0.53, 3.293, 22.458], [7.535, 8.537, 22.461], [7.579, 4.587, 18.817], [5.782, 5.956, 21.35], [7.567, 10.219, 18.427], [4.14, 9.268, 14.637], [9.52, 7.036, 17.601], [4.034, 4.204, 11.624], [5.912, 7.086, 17.298], [5.728, 5.969, 19.195], [7.541, 9.787, 20.878], [9.409, 3.396, 15.166], [0.531, 7.066, 21.07], [9.282, 11.202, 21.364], [0.533, 9.787, 20.877], [2.754, 10.049, 15.875], [2.325, 1.423, 15.124], [9.286, 9.834, 22.84], [2.281, 9.836, 22.834], [7.531, 3.29, 22.456], [2.279, 4.588, 22.826], [1.5, 8.636, 15.088], [5.521, 1.972, 17.328], [9.28, 4.586, 22.831], [4.03, 1.817, 21.067], [9.294, 5.861, 19.284], [1.479, 3.836, 15.314], [5.747, 11.161, 19.181], [5.514, 2.478, 15.384], [4.069, 4.77, 18.59], [0.377, 4.162, 18.737], [4.033, 7.07, 21.062], [9.018, 3.358, 18.679], [5.779, 4.587, 22.822], [3.287, 8.682, 17.353], [2.279, 11.204, 21.36], [10.065, 9.188, 15.374], [2.286, 7.393, 22.879], [9.718, 7.087, 15.584], [7.533, 1.814, 21.071], [5.988, 8.77, 18.33], [5.903, 3.504, 18.564], [0.186, 5.361, 17.126], [2.281, 2.147, 22.882], [9.304, 10.872, 19.225], [0.529, 1.815, 21.073], [4.028, 4.544, 20.867], [5.78, 11.205, 21.359], [3.743, 3.329, 17.221], [5.783, 7.394, 22.878], [9.618, 11.193, 15.111], [7.537, 4.538, 20.869], [7.534, 7.067, 21.067], [0.485, 2.033, 15.876], [4.136, 9.822, 18.718], [4.029, 3.293, 22.452], [4.034, 8.54, 22.457], [9.282, 7.392, 22.883], [9.282, 5.953, 21.355], [0.453, 8.134, 18.387], [0.533, 8.538, 22.462], [4.225, 6.065, 17.037], [5.784, 9.836, 22.831], [2.347, 10.749, 19.265], [4.032, 9.792, 20.875], [5.778, 2.147, 22.88], [0.558, 10.026, 18.719], [6.76, 10.138, 14.671], [3.858, 4.893, 14.385], [3.538, 3.22, 15.205], [7.073, 10.45, 10.934], [7.316, 1.115, 17.092], [4.11, 11.069, 17.13], [7.666, 1.692, 14.422], [-0.068, 5.095, 15.106], [1.146, 10.457, 12.678], [3.294, 6.921, 14.948], [2.227, 5.235, 19.166]]}, "notes_on_the_results": {"known_limit": "Where our DFT code holds a lanthanide's 4f shell in the core, it uses pslibrary's PAW files with an added f projector. That projector was set by agreement with VASP, so a repeat in VASP isn't wholly independent. "}, "run_times": ["melt and quench of 2 cells with the learned potential PET-MAD, 64 runs (155 atoms): 2,363 to 4,359 s each on 4 vCPUs (AMD EPYC, Intel Xeon).", "r²SCAN relaxation in our DFT code, 127 runs (155 atoms): 109 to 729 s each on 16 vCPUs (AMD EPYC, Intel Xeon).", "HSE06 single point in our DFT code, 4 runs (155 atoms): 402 to 594 s each on 16 vCPUs (AMD EPYC)."]}